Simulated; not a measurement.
{"formula": "Ba2SiO4", "space_group": "Pnma", "property": "large polarons", "method": {"name": "r²SCAN, by Fröhlich's model and Feynman's solution of it, from the band masses, the Born charges and the vibrations at Γ", "program": "dft", "known_error": "In our tests on six simple semiconductors and halides, the electrons' coupling lay within 20% of the value that follows from measurements in five (listed by Devreese, arXiv:cond-mat/0004497) and was half of it in CuCl (whose measured phonon we took from memory), and holes, edges of d or f bands and compounds of Pb, Bi or Po weren't tested."}, "notes": ["Masses are in electron masses, at the polar phonons' energy from each band edge, and α is the Fröhlich coupling. The model leaves out short-range forces, which can trap a carrier whatever its α.", "The remaining notes are on the crystal's structure and ground state.", "The gap in r²SCAN is typically 20 to 30% too narrow, by our tests."], "values": {"electron_frohlich_coupling": 3.66, "electron_polaron_binding_meV": 170, "electron_polaron_mass_m_e": 1.7, "hole_frohlich_coupling": 9.98, "hole_polaron_binding_meV": null, "hole_polaron_mass_m_e": null, "mean_longitudinal_polar_phonon_meV": 44}, "structure": {"cell": {"a": 7.521, "b": 5.802, "c": 10.257}, "sites": [["Ba", "4c", 0.0086, 0.25, 0.1943], ["Ba", "4c", 0.3389, 0.25, 0.9155], ["Si", "4c", 0.272, 0.25, 0.5794], ["O", "4c", 0.194, 0.25, 0.4291], ["O", "4c", 0.4886, 0.25, 0.584], ["O", "8d", 0.1929, 0.0189, 0.6499]], "relaxed_in": "r²SCAN", "starting_structure": "a calculated one from the Materials Project"}, "ground_state": {"method": "r²SCAN", "program": "dft", "energy_above_hull_meV_per_atom": 0, "magnetic_order": "none"}, "notes_on_the_results": {"notes": ["ε∞ is 3.35 and ε₀ is 16.0, and 1/ε∞ − 1/ε₀, as a mean over directions, is 0.236. The longitudinal polar modes that screen most lie between 33 and 119 meV. One mean stands for them only roughly.", "Electrons, at Γ: the conductivity mass is 0.73, and α uses ⟨√m⟩² = 0.72. Summed over the polar modes, α is 3.66, and with a mean phonon of 44 meV the length √(ħ/2mω) is 10.9 Å. The polaron is bound by 170 meV, and its mass is 1.7.", "Holes, at Γ: the conductivity mass is 4.0, and α uses ⟨√m⟩² = 5.2. Summed over the polar modes, α is 9.98, and with a mean phonon of 44 meV the length √(ħ/2mω) is 4.1 Å. The polaron is bound by 586 meV, and its mass is 860. With the band's anisotropy, the coupling adds to the polaron's mass, to first order, as α = 14.17 would in a round band. By direction and band, the masses run from about 1.8 to 30 or more, so one mass stands for them only roughly. The polaron's binding and mass count as no value, since so strongly coupled a carrier may well trap itself and hop, which a large polaron's model doesn't describe. Many carriers would lie further from the edge than the band was followed, so the conductivity mass and the polaron's mass are rough.", "Each band within 0.12 eV of an edge is calculated out to 0.4 Å⁻¹ from it, and interpolated smoothly between the calculated directions. The conductivity mass is from the carriers' mean squared speed in those bands, by Boltzmann's weights. Their kT is set to two fifths of the phonons' energy, so that a parabolic band's current would be carried at that energy.", "For the coupling and the range of masses, a band is taken as a parabola in each direction, which understates α and the polaron's mass where it flattens further out. Where it doesn't reach the phonons' energy, the parabola is fitted where it comes nearest to that, and is rough. In the coupling, a split-off band counts by its Boltzmann factor at 300 K, or is left out if it's over 0.04 eV away and flat in some direction. A polaron's mass is the conductivity mass times the factor that Feynman's whole solution gives for the ellipsoid that best fits its band."]}, "run_times": {"this_property": ["r²SCAN DFPT Γ-point phonons, permittivity and Born charges with their ground state (28 atoms, 24 k-points, 32-point k-mesh for the field's response in a reduced basis): 9.3 min on 16 vCPUs (AMD EPYC).", "r²SCAN single point with band energies (28 atoms, 24 k-points, bands at 56 k-points): 24 s on 16 vCPUs (Intel Xeon).", "r²SCAN single point with band energies, 2 runs (28 atoms, 24 k-points, bands at 10 k-points): 53 to 63 s each on 4 vCPUs (Intel Xeon).", "Together these used 2.7 vCPU-hours."]}}